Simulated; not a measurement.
{"formula": "ZrNi5", "space_group": "F-43m", "property": "shifts of the vibrations at Γ with pressure", "method": {"name": "harmonic modes at Γ, from force constants by displacements in r²SCAN, in cells with 2% less and more volume, with the shape and atoms relaxed, in the same magnetic order", "program": "The DFT code, with our own scripts for the modes and their slopes", "known_error": "In our only test on a metal, Sb, the slope was nearly twice the measured one, while in 14 insulators without moments, half of 62 measured slopes, all under 10 cm⁻¹ per GPa, were met within 0.4."}, "notes": ["A Grüneisen parameter is −d ln ν/d ln V, and a slope is that times the frequency over the bulk modulus, both at zero pressure and 0 K.", "In our tests, two codes' Grüneisen parameters differed by up to 0.15 for lines above 170 cm⁻¹, and mostly by up to 0.4 for those from 90 to 150, and none under 90 was compared. For a line near 90 cm⁻¹ that pressure softens fast, they were −5.9 and −4.4.", "In our tests on 20 non-magnetic metals in r²SCAN, 1.5 times the k-points along each axis changed the highest line's Grüneisen parameter by 3% or less in 18, and by 10 and 14% in the other two.", "The k-points can move a metal's low modes far: in our tests a denser mesh raised one by half in one metal, and made a large imaginary one real in another.", "The remaining notes are on the crystal's structure and ground state.", "r²SCAN can give a metal moments that are too large, or that the real one lacks, and can choose the wrong order."], "caution": "Some of these results are doubtful; see the notes after them.", "values": {"highest_mode_slope_cm-1_per_GPa": 4.0, "highest_mode_gruneisen_parameter": 1.97, "least_gruneisen_parameter_of_modes_from_50_cm-1": 0.3, "modes": [{"frequency_cm-1": 106, "symmetry": "T1", "allowed_in": "neither Raman nor infrared", "gruneisen_parameter": 0.3, "slope_cm-1_per_GPa": 0.2, "kinetic_energy_and_motion": "Ni 100%"}, {"frequency_cm-1": 139, "symmetry": "T2", "allowed_in": "Raman and infrared", "gruneisen_parameter": 2.8, "slope_cm-1_per_GPa": 2.0, "kinetic_energy_and_motion": "Ni 100%"}, {"frequency_cm-1": 189, "symmetry": "T2", "allowed_in": "Raman and infrared", "gruneisen_parameter": 1.86, "slope_cm-1_per_GPa": 1.8, "kinetic_energy_and_motion": "Zr 74%, Ni 26%"}, {"frequency_cm-1": 243, "symmetry": "E", "allowed_in": "Raman", "gruneisen_parameter": 1.73, "slope_cm-1_per_GPa": 2.1, "kinetic_energy_and_motion": "Ni 100%"}, {"frequency_cm-1": 301, "symmetry": "T2", "allowed_in": "Raman and infrared", "gruneisen_parameter": 1.89, "slope_cm-1_per_GPa": 2.9, "kinetic_energy_and_motion": "Ni 98%"}, {"frequency_cm-1": 399, "symmetry": "A1", "allowed_in": "Raman", "gruneisen_parameter": 1.97, "slope_cm-1_per_GPa": 4.0, "kinetic_energy_and_motion": "Ni 100%"}], "bulk_modulus_GPa": 197}, "structure": {"cell": {"a": 6.647}, "sites": [["Zr", "4a", 0, 0, 0], ["Ni", "4c", 0.25, 0.25, 0.25], ["Ni", "16e", 0.6235, 0.6235, 0.6235]], "relaxed_in": "r²SCAN", "starting_structure": "a calculated one from the Materials Project"}, "ground_state": {"method": "r²SCAN", "program": "dft", "energy_above_hull_meV_per_atom": 0, "magnetic_order": "ferromagnetic"}, "notes_on_the_results": {"notes": ["If it's really a metal, free electrons largely hide the infrared lines.", "A separate calculation of its harmonic spectrum, by frozen waves, found no imaginary mode at its own wavevectors."]}, "run_times": {"this_property": ["r²SCAN relaxation in a fixed cell, 3 runs (6 atoms, 11×11×11 k-mesh, spin-polarised, 3 steps): 10 to 11 s each on 16 vCPUs (AMD EPYC), summing to 32 s.", "r²SCAN finite-difference Γ-point phonons with their ground state, 3 runs (6 atoms, 11×11×11 k-mesh, spin-polarised): 2.6 to 2.9 min each on 16 vCPUs (AMD EPYC), summing to 8.3 min.", "Together these used 2.4 vCPU-hours."]}}